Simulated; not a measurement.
{"material": "amorphous Si₅₈B₂₃P₁₉ oxide", "nominal_atomic_percent": {"B": 7.72, "O": 66.44, "P": 6.38, "Si": 19.46}, "how_its_cells_were_made": "The learned potential PET-MAD-S 1.6 cooled 6 melts of about 99 atoms (starting temperature 4300 to 4500 K) at 120 K/ps, with its pressure corrected to DFT's, to 45% of their starting temperature, and then to 300 K in a few ps. VASP, in r²SCAN+rVV10 without spin, then relaxed each glass's atoms and volume at 0 K. Springs kept the hot anions from pairing. So fast a quench leaves more disorder than a real glass has, and the composition may really crystallise or unmix.", "cell": "Number 4 of 6. One cell's values scatter about the glass's.", "atoms_in_the_cell": {"B": 8, "O": 65, "P": 6, "Si": 19}, "structure": {"method": "A learned potential's quench, last relaxed in r²SCAN+rVV10 by our DFT code.", "cubic_cell_side_angstrom": 11.298, "positions_angstrom": {"B": [[6.53, 2.31, 7.36], [10.03, 1.62, 4.09], [9.77, 8.51, 7.0], [5.02, 4.57, 3.51], [4.78, 4.65, 9.65], [2.8, 1.19, 4.93], [0.52, 2.21, 10.48], [4.41, 8.67, 2.29]], "O": [[1.7, 10.22, 9.11], [6.86, 2.04, 6.07], [3.74, 4.23, 3.42], [3.26, 8.95, 3.05], [8.68, 1.45, 4.27], [10.58, 2.81, 4.41], [2.56, 4.97, 1.11], [9.91, 5.29, 6.07], [7.29, 6.97, 2.32], [9.14, 6.91, 4.25], [5.91, 3.89, 9.88], [5.84, 6.36, 0.3], [8.41, 3.66, 10.42], [10.8, 7.93, 6.24], [4.62, 6.04, 6.28], [0.96, 9.83, 3.83], [0.55, 8.02, 9.11], [9.83, 9.64, 7.73], [4.85, 5.8, 8.89], [6.83, 1.65, 10.37], [1.58, 5.88, 10.22], [3.03, 1.03, 8.46], [4.83, 7.28, 2.54], [2.95, 2.49, 1.69], [10.42, 3.18, 7.55], [4.58, 10.82, 7.05], [1.12, 3.35, 10.93], [7.72, 10.84, 8.98], [0.39, 1.13, 6.71], [11.09, 1.35, 11.26], [3.53, 1.73, 5.95], [6.93, 5.05, 6.8], [0.23, 5.55, 8.04], [10.85, 10.07, 10.25], [2.9, 9.11, 5.69], [10.75, 0.6, 3.59], [4.15, 10.51, 10.08], [4.26, 0.28, 1.2], [4.43, 8.97, 0.92], [8.84, 0.1, 11.29], [6.55, 6.68, 4.86], [4.57, 8.24, 7.63], [7.59, 8.96, 4.11], [5.55, 9.65, 2.88], [6.41, 10.54, 0.01], [0.97, 4.1, 5.87], [5.63, 4.4, 4.74], [5.51, 9.16, 5.36], [1.69, 0.28, 2.08], [9.78, 0.93, 8.37], [7.47, 2.77, 8.25], [3.59, 4.16, 10.12], [6.59, 11.25, 4.45], [5.3, 2.0, 7.83], [0.59, 1.98, 9.1], [3.15, 11.28, 4.41], [1.59, 8.92, 11.29], [8.64, 7.71, 6.8], [1.21, 4.05, 3.17], [2.31, 0.87, 10.93], [1.8, 1.93, 4.4], [5.77, 5.02, 2.45], [2.55, 6.67, 7.87], [10.76, 10.45, 1.52], [8.29, 11.18, 6.41]], "P": [[5.88, 6.44, 1.75], [6.26, 9.77, 4.18], [0.89, 9.24, 10.05], [11.01, 1.75, 7.85], [7.23, 3.08, 9.79], [6.02, 5.51, 5.77]], "Si": [[2.55, 9.76, 4.21], [8.9, 10.94, 7.89], [2.58, 3.93, 2.33], [2.21, 4.56, 10.88], [0.84, 3.22, 4.51], [0.4, 10.91, 2.76], [4.16, 6.67, 7.74], [4.82, 10.36, 0.26], [9.63, 6.83, 5.79], [4.3, 9.35, 6.48], [7.45, 0.14, 10.48], [1.24, 6.55, 8.8], [2.81, 0.97, 1.19], [4.11, 1.06, 7.28], [11.07, 4.53, 6.89], [7.65, 7.33, 3.85], [2.82, 0.0, 9.66], [7.65, 0.87, 5.32], [10.41, 11.17, 0.11]]}}, "density": {"method": "The volume that VASP's r²SCAN+rVV10 gave after the learned potential's quench.", "known_error": "It was 4% from the measured density (root mean square) in 45 oxide glasses and dense films.", "g_per_cm3": 2.13}, "thermal_conductivity": {"method": "Calculated by the harmonic theory of Allen and Feldman, in r²SCAN+rVV10 without spin, by our plane-wave PAW DFT code. That relaxed the cell's atoms again at its volume, to 0.003 eV/Å, and found its force constants by perturbation theory, at 500 eV and Γ. They were interpolated to 4×4×4 wavevectors, with the long-ranged forces of the Born charges. A mode's diffusivity sums its couplings to the others by the heat flux, and we gave that sum's delta function a Gaussian's standard deviation of 1.7 meV, which is four spacings of the lower half of the modes. The modes have Bose–Einstein statistics, and the structure is frozen at every temperature. Anharmonicity, the long free paths of sound waves, any electrons' heat and a film's interfaces are left out.", "known_error": "It usually reads low, and it failed its check on films. For about 55 bulk oxide glasses at room temperature, it gave a median 0.8 of the measured value, and 0.65 to 1.1 for eight in ten. About a quarter of those were measured as diffusivities, which we multiplied by our own heat capacities. For 19 oxide and nitride films the median was 0.8 too, but that range was 0.5 to 1.6, and it predicted the changes between one laboratory's films no better than assuming none. In–Zn and In–Ga–Zn oxides read 0.45 to 0.75, and no oxide of Hf or Zr could be checked. Other temperatures are nearly unchecked, and the cold values can be much lower still, as Si₃N₄'s was at 100 K.", "at_300_k_w_per_m_k": 0.661, "along_x_y_and_z_at_300_k_w_per_m_k": [0.692, 0.699, 0.592], "by_temperature_w_per_m_k": {"100 K": 0.333, "150 K": 0.456, "200 K": 0.545, "250 K": 0.61, "300 K": 0.661, "400 K": 0.733, "500 K": 0.781, "600 K": 0.814}}, "dielectric_response": {"method": "Perturbation theory in r²SCAN+rVV10 by our DFT code, on a shifted 2×2×2 mesh, with the ions' part from the harmonic modes at Γ. One soft mode can dominate that part in a cell.", "known_error": "These weren't themselves checked against measurements. In 356 oxide cells both constants were a median 2% above those of a method in VASP, whose static constant erred by about 25% against measured oxides. That one was 1.6 to 1.8 times too high for five of nine films with much La or Zr, and only 0.4 to 0.6 of the four highest measured constants, those of Nb₂O₅, SrTa₂O₆, LaLuO₃ and a bismuth borate.", "electronic_dielectric_constant": 2.12, "static_dielectric_constant": 3.77, "mean_born_charges_e": {"B": 2.32, "O": -1.54, "P": 3.34, "Si": 3.23}}, "run_times": ["r²SCAN+rVV10 relaxation, perturbation theory with a field and Allen–Feldman sums in our DFT code (98 atoms): 369 s on 16 vCPUs (AMD EPYC)."]}